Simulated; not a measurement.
{"formula": "Na2Cr2TiTe6", "space_group": "C2/m", "property": "orbital make-up of the electronic states", "method": {"name": "r²SCAN+rVV10, with Löwdin's projections of the states", "program": "our DFT code", "known_error": "In our tests on 61 crystals, our DFT code and VASP agreed within 0.05 eV on a centre and 1 point on a share nine times in ten, but another choice of orbitals often changes a share by 10 to 60% of itself, and typically moves a centre by 0.1 eV, or by 0.3 for an early metal's d and 0.7 for a metal's p."}, "notes": ["Our DFT code projects the states on free atoms' orbitals, made orthogonal by Löwdin's method, and our own script averages over energy, so counts and shares are approximate.", "A shell's centre is the mean energy of the middle 80% of its filled states, over all its element's atoms, and its marks are the means around their 10% and 90% points. Its count includes its share of the bonds, so a formally empty shell has one too.", "Energies are from the Fermi level, and states are counted down to −17 eV. A shell may have gaps between its marks, so its centre is a mean and needn't be a level. Weight in a distant band can pull a mark far out, and the centre too.", "Densities of states are of both spins, and are converged to about 5%, except beside narrow peaks and in dips. Those at the Fermi level are averaged over about 0.1 eV, so beside a steep edge they take in its tail.", "The rest of the states lies in shells that aren't named, such as most elements' outer s, or in no orbital, as between the atoms. Most metals' empty p shells aren't projected on, so their neighbours' counts and shares take in part of that weight.", "These states are calculated without spin–orbit coupling, which would split Te 5p.", "The remaining notes are on the crystal's structure and ground state.", "r²SCAN+rVV10 can give a metal moments that are too large, or that the real one lacks, and can choose the wrong order."], "caution": "The crystal's structure or ground state is in some doubt; see the notes after the results.", "values": {"filled_shells": {"Cr 3d": {"electrons_per_atom": 4.8, "centre_eV": -2.59, "lower_mark_eV": -4.5, "upper_mark_eV": -1.6}, "Ti 3d": {"electrons_per_atom": 2.6, "centre_eV": -2.83, "lower_mark_eV": -6.0, "upper_mark_eV": -1.3}, "Te 5s": {"electrons_per_atom": 1.8, "centre_eV": -11.43, "lower_mark_eV": -12.2, "upper_mark_eV": -9.7}, "Te 5p": {"electrons_per_atom": 4.6, "centre_eV": -3.01, "lower_mark_eV": -4.7, "upper_mark_eV": -1.4}}, "states_at_the_fermi_level_per_eV_per_atom": null, "mean_states_per_eV_per_atom_in_ranges_from_the_fermi_level": {"−1.5 to 0 eV": 0.26, "−0.3 to 0 eV": 0.053, "0 to 0.3 eV": 0.77, "0 to 1.5 eV": 0.63}, "shares_at_the_fermi_level_percent": {"Ti 3d": 72, "Te 5p": 13, "Cr 3d": 9, "Te 5s": 1, "the rest": 5}, "states_at_the_fermi_level_per_eV_per_atom_of_its_element": null}, "structure": {"cell": {"a": 6.862, "b": 11.856, "c": 7.83, "beta": 106.83}, "sites": [["Na", "4g", 0, 0.1646, 0], ["Cr", "4h", 0, 0.3317, 0.5], ["Ti", "2c", 0, 0, 0.5], ["Te", "4i", 0.2701, 0, 0.2925], ["Te", "8j", 0.239, 0.1675, 0.7082]], "relaxed_in": "r²SCAN+rVV10", "starting_structure": "a calculated one from the Alexandria database"}, "ground_state": {"method": "r²SCAN+rVV10", "program": "our DFT code", "energy_above_hull_meV_per_atom": 34, "magnetic_order": "ferromagnetic", "kind_of_order_is_decided_in_this_method": false}, "notes_on_the_results": {"notes": ["No value is given for the states at the Fermi level, since the states vary too steeply with energy there for an average to describe them.", "Within 1.5 eV of the Fermi level the density of states, per eV and atom and averaged over about 0.1 eV, is highest (1.08) at +0.30 eV. It stays above half of that from +0.08 to +0.78 eV. Within 1.5 eV of the Fermi level it is lowest (0.061) at −0.15 eV.", "The remaining notes are on the crystal's structure and ground state.", "The magnetic order is undecided, since the lowest states are too close to rank with confidence.", "The ground state's bands, in r²SCAN+rVV10, touch or overlap only slightly, and that functional can close a real gap."]}, "run_times": {"this_property": ["Our DFT code, r²SCAN+rVV10 single point with density of states (11 atoms, 180 k-points, 1,296-point k-mesh for the density of states, spin-polarised): 3.5 min on 16 vCPUs (Intel Xeon)."]}}